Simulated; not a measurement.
{"fragment": "O2", "formula": "O2", "face": "CoSi₂(111)", "about": "Part of a network of reactions for the thermal atomic layer deposition of CoSi2 on itself. The slab was cut from the crystal at rev-vdW-DF2's lattice (a = 5.349 Å), and is 10.7 Å thick, with its lowest 50% of atoms held and Si outermost. In rev-vdW-DF2 it had the lowest surface energy of 18 endings of 9 low-index faces that aren't polar, each in its smallest cell, at chemical potentials midway between those of the film's equilibria with its two neighbouring solids. In rev-vdW-DF2's tests of this slab with Cl, CO and an adatom, a finer k-mesh than the energies' moved an energy of adsorption by up to 0.02 eV (1.6%), a wider cell (where the site was the same) by 0.01 eV (1.2%), and more held layers by 0.09 eV (7.5%), where the percentages are of those energies' mean size.", "method": "Plane-wave PAW DFT. rev-vdW-DF2 made the structures and vibrations, from starts that learned potentials proposed, and r²SCAN+rVV10, optB88-vdW and RPBE are single points on those structures. optB88-vdW is close kin to rev-vdW-DF2, so their agreement shows little, and RPBE has no dispersion, so it binds large fragments too weakly. A star marks what is adsorbed. Each fragment is alone in its cell on a clean face, where a film that grows is crowded and rough. Energies are electronic, with no zero-point energy unless they say so. The slab is Co36Si72, with its lowest 54 atoms held, in a cell of 1.12 nm² by 25 Å, with a dipole correction. Its k-mesh is 2×2 shifted for structures and 3×3 shifted for energies, which are extrapolated from a Gaussian smearing of 0.2 eV. Each energy had a search for lower electronic states. rev-vdW-DF2's also tested for a magnet, and the other methods have spin only where it found one. Free molecules and solids were relaxed in rev-vdW-DF2 too, in cells and meshes of their own, and each method has one cutoff for them and the slab. Atoms count as bonded within 1.22 times the sum of their covalent radii plus 0.1 Å, and hollows of different stacking aren't told apart. Wavenumbers are with the slab held still, so by the reduced mass the stretch of a bond to one of its atoms is too low, by up to about half where that atom is much the lighter.", "search": "The learned potential PET-MAD relaxed 40 starts, which were made by bringing the free molecule down onto the face, and as that could put its centre on the slab, 24 more that were docked. It then tried 16 changes to the lowest. Another learned potential relaxed 48 more starts. DFT relaxed 3 of the proposed structures.", "known_errors": ["Against 9 binding energies of H, O and small molecules on Ru, Rh and Ir, derived from measurements, the mean absolute error was 0.33 eV (29% of the mean size) in rev-vdW-DF2, 0.49 (43%) in r²SCAN+rVV10, 0.33 (29%) in optB88-vdW and 0.29 (25%) in RPBE. In rev-vdW-DF2, all of them were too strong. RPBE's error is mostly that of NH₃ and two alkanes, which it binds too weakly or not at all. In rev-vdW-DF2, 7 differences between them of over 0.2 eV (0.61 on average) were 25% off, and 100% had the right sign. So rev-vdW-DF2 missed our pass mark (0.2 eV and 25%, with differences under 50% off and 85% right in sign). Trends between faces are barely tested. No measured case had a halogen, a precursor or a large ligand, or was on Mo or a compound.", "A random 75 early fragments were searched again, about three times as hard and from another seed. In rev-vdW-DF2 that found a state over 0.1 eV lower (3% of a mean formation energy) in 6 of them, by at most 0.8 eV. The larger ones among them had had about 50 to 65 starts on PET-MAD, where later ones have 112."], "first_starts_that_became_something_else_on_PET-MAD": {"2 O*": 36}, "run_times": ["a search for a fragment's poses with the learned potential PET-MAD (110 atoms): 508 s on 16 vCPUs (AMD EPYC).", "relaxations with a learned potential, and not DFT (110 atoms): 10 s on one shared H100.", "rev-vdW-DF2 relaxation of a slab, 4 runs (108 to 110 atoms): 32 to 373 s each on 16 vCPUs (AMD EPYC).", "rev-vdW-DF2 single point on a slab, with a search for lower electronic states, 2 runs (108 atoms): 21 to 331 s each on 16 vCPUs (AMD EPYC).", "r²SCAN+rVV10 single point on a slab, with a search for lower electronic states (108 atoms): 135 s on 16 vCPUs (AMD EPYC).", "optB88-vdW single point on a slab, with a search for lower electronic states (108 atoms): 38 s on 16 vCPUs (AMD EPYC).", "RPBE single point on a slab, with a search for lower electronic states (108 atoms): 31 s on 16 vCPUs (AMD EPYC)."]}